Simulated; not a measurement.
{"formula": "GaAs", "space_group": "F-43m", "property": "an insulator's quasiparticle gap, as photoemission measures it", "method": {"name": "a repeat of G₀W₀, starting from the crystal as relaxed in r²SCAN", "program": "VASP 6.6.1", "settings": {"start": "r²SCAN"}, "as_run": ["G₀W₀ was repeated only on a coarser k-mesh and with the smaller bases, with no estimate of the repeat's own error. The corrections for finer meshes and for the largest basis are our DFT code's in both results, and are unchecked."], "by_quantity": ["band gap, least direct gap: G₀W₀ from r²SCAN"], "the_first_calculation_in_general": "One step of many-body perturbation theory corrects a starting functional's band edges for screened exchange and correlation. Excitons, phonons and spin–orbit coupling, which usually lower absorption edges, are left out. Started from r²SCAN it averaged 0.1 eV above 24 simple solids' measured gaps, and started from HSE06 0.3, scattering by 0.2. From r²SCAN, shallow filled d levels left gaps too narrow, by 1.4 eV in CuCl and 0.5 in ZnO, probably partly because our basis is incomplete. Our DFT code calculates the quasiparticle levels. Our own scripts extrapolate them in plane waves and k-points, interpolate the corrections onto the crystal's denser bands, and for heavy atoms may estimate spin–orbit coupling from its effect in r²SCAN."}, "notes": ["VASP repeated G₀W₀ from r²SCAN on the ground state's structure, with its own PAW files, on 8 k-points. VASP also repeated the runs that extrapolate the basis, up to a cutoff of 400 eV in the screening, on a coarse mesh. The corrections for finer meshes and higher cutoffs are our DFT code's."], "caution": "Some of these results are doubtful; see the notes after them.", "values": {"band_gap_by_G₀W₀_from_r²SCAN_in_eV": 1.51, "least_direct_gap_by_G₀W₀_from_r²SCAN_in_eV": 1.51, "excess_of_the_least_direct_gap_over_the_band_gap_by_G₀W₀_from_r²SCAN_in_eV": 0}, "structure": {"cell": {"a": 5.666}, "sites": [["Ga", "4a", 0, 0, 0], ["As", "4c", 0.25, 0.25, 0.25]], "relaxed_in": "r²SCAN", "starting_structure": "a measured one from the Crystallography Open Database"}, "notes_on_the_results": {"notes": ["Band gap by G₀W₀: 1.51 eV with VASP's runs in place of those of our DFT code, against 1.45 from our DFT code alone.", "G₀W₀ was repeated only on a coarser k-mesh and with the smaller bases, with no estimate of the repeat's own error. The corrections for finer meshes and for the largest basis are our DFT code's in both results, and are unchecked."]}, "run_times": {"this_calculation": ["VASP, G₀W₀@r²SCAN quasiparticle energies with their ground state, 3 runs (2 atoms, 2×2×2 k-mesh): from 35 s (128 bands, 100 eV screening cutoff) to 92 s (848 bands, 400 eV screening cutoff) on 16 vCPUs (AMD EPYC), summing to 2.8 min."]}}